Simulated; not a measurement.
{"material": "β-AlGaO₃/β-Al₀.₇₅Ga₁.₂₅O₃ on β-Al₁.₂₅Ga₀.₇₅O₃(010)", "family": "junctions of β-Ga₂O₃'s alloys", "design": {"substrate": "beta-Al1.25Ga0.75O3", "face": "010", "first": "beta-AlGaO3", "second": "beta-Al0.75Ga1.25O3"}, "junction": "β-AlGaO₃/β-Al₀.₇₅Ga₁.₂₅O₃ on β-Al₁.₂₅Ga₀.₇₅O₃(010)", "structure": "β-gallia", "substrate": "β-Al₁.₂₅Ga₀.₇₅O₃", "face": "(010)", "method": {"program": "dft", "version": "0.2.0 for most permittivities and relaxations of superlattices", "settings": "PAW at 520 eV. Each layer is relaxed in r²SCAN as a strained bulk crystal. Its band edges are those of a dielectric-dependent hybrid, which is PBE0 with its share of exact exchange set once to the inverse of the layer's electronic permittivity in r²SCAN. r²SCAN adds the shifts from a finer k-mesh and from spin–orbit coupling. The potentials at the atoms of an r²SCAN superlattice line up the two layers, whose middles are held while the interfaces relax, and the barriers are the mean of its two interfaces'."}, "check_against_measurements": {"summary": "The barrier for electrons was compared with 10 measured junctions of β-(Al,Ga)₂O₃ on β-Ga₂O₃ (Bhuiyan et al., 2020, 2021 and 2023; Wakabayashi et al., 2018), each a valence offset from photoemission plus measured gaps, with up to 52% Al, which was rounded to eighths. Its mean error was 0.07 eV in a value and 0.12 eV in a change between two junctions, but nine of the ten come from one laboratory and are uncertain by 0.15 to 0.2 eV, and four are on (100), which isn't offered here since its calculated value depends by up to 0.2 eV on where the alloy's cell is cut. The barrier for holes, on which the type of alignment rests, failed its check, and the face's effect, alloys with In or more Al, other substrates and the gaps are unchecked.", "properties": {"barrier for electrons": {"bar": "met", "least_change_taken_as_resolved": "0.2 eV"}}, "failed": {"barrier for holes": "an error in a change of 0.133 eV, against a bar of 0.06 and 0.125 for predicting no change"}}, "warnings": "An alloy is one small ordered cell, the interfaces are undoped, and the atoms don't vibrate. Whether a layer could be grown, or would relax its strain, separate or take another structure, is untested.", "definitions": "The barrier for electrons is the second layer's conduction edge less the first's, and that for holes is the first's valence edge less the second's. Of the four methods, the last is the result, and the only one that the check against measurements speaks of. The substrate only sets the lattice in the plane. Strain is positive under tension, against a lattice that in an alloy is interpolated linearly between calculated ones.", "barriers_from_the_first_layer_into_the_second_eV": {"r²SCAN": {"electrons": -0.297, "holes": 0.058}, "HSE06": {"electrons": -0.287, "holes": 0.039}, "dielectric-dependent hybrid": {"electrons": -0.325, "holes": -0.024}, "that hybrid with spin–orbit coupling": {"electrons": -0.325, "holes": -0.025}}, "calculated_alignment": "between straddling and staggered, as one barrier is under 0.1 eV", "layers": [{"material": "β-AlGaO₃", "is_an_ordered_model_of_an_alloy": true, "strains_along_the_cell_vectors_in_the_plane_percent": [-0.42, -0.47], "principal_strains_in_the_plane_percent": [-0.48, -0.41], "strain_along_the_growth_percent": -0.53, "mean_bonds_A": {"Al–O": 1.923, "Ga–O in tetrahedra": 1.836}, "electronic_permittivity_r2scan": 3.33, "share_of_exact_exchange": 0.3, "orbitals_of_the_edges_r2scan": {"valence": {"O 2p": 0.981, "Ga 4p": 0.007}, "conduction": {"O 2s": 0.312, "O 2p": 0.059, "Al 3s": 0.194, "Ga 4s": 0.427, "Ga 4p": 0.007}}, "gap_eV": {"r²SCAN": 4.044, "HSE06": 5.192, "dielectric-dependent hybrid": 6.453, "that hybrid with spin–orbit coupling": 6.453}, "structure_before_relaxing_A": {"symbols": ["O", "O", "O", "O", "O", "O", "O", "O", "O", "O", "O", "O", "Al", "Al", "Al", "Al", "Ga", "Ga", "Ga", "Ga"], "cell": [[5.69, 0.0, 0.0], [-2.888699, 11.621361, 0.0], [0.0, 0.0, 2.982045]], "positions": [[0.149265, 1.917525, 0.0], [2.703725, 2.010496, 0.0], [0.029535, 5.764195, 0.0], [2.771766, 5.857166, 0.0], [0.097576, 9.610866, 0.0], [2.652036, 9.703837, 0.0], [4.216115, 0.046485, 1.491022], [1.541925, 3.800185, 1.491022], [4.096386, 3.893156, 1.491022], [-1.295085, 7.728205, 1.491022], [1.259375, 7.821176, 1.491022], [-1.414815, 11.574876, 1.491022], [2.921182, 3.951263, 0.0], [-0.119882, 7.670099, 0.0], [1.324468, 1.859418, 1.491022], [1.476833, 9.761944, 1.491022], [4.263567, 1.045923, 0.0], [-1.462266, 10.575439, 0.0], [-0.017917, 4.764758, 1.491022], [2.819217, 6.856603, 1.491022]]}, "structure_after_relaxing_A": {"symbols": ["O", "O", "O", "O", "O", "O", "O", "O", "O", "O", "O", "O", "Al", "Al", "Al", "Al", "Ga", "Ga", "Ga", "Ga"], "cell": [[5.69, 0.0, 0.0], [-2.888699, 11.621361, 0.0], [0.0, 0.0, 2.958317]], "positions": [[0.187214, 1.922965, -0.0], [2.686785, 2.033755, -0.0], [0.024201, 5.830264, -0.0], [2.777099, 5.791097, 0.0], [0.114515, 9.587606, -0.0], [2.614087, 9.698396, -0.0], [4.221449, -0.019583, 1.479158], [1.558865, 3.776925, 1.479158], [4.058436, 3.887715, 1.479158], [-1.257136, 7.733646, 1.479158], [1.242436, 7.844436, 1.479158], [-1.420148, 11.640945, 1.479158], [2.898901, 3.944881, -0.0], [-0.097601, 7.67648, -0.0], [1.346749, 1.8658, 1.479158], [1.454552, 9.755562, 1.479158], [4.27202, 1.055076, -0.0], [-1.47072, 10.566286, -0.0], [-0.02637, 4.755605, 1.479158], [2.827671, 6.865757, 1.479158]]}}, {"material": "β-Al₀.₇₅Ga₁.₂₅O₃", "is_an_ordered_model_of_an_alloy": true, "strains_along_the_cell_vectors_in_the_plane_percent": [-0.84, -0.92], "principal_strains_in_the_plane_percent": [-0.96, -0.82], "strain_along_the_growth_percent": -0.09, "mean_bonds_A": {"Al–O": 1.925, "Ga–O": 1.977, "Ga–O in tetrahedra": 1.834}, "electronic_permittivity_r2scan": 3.43, "share_of_exact_exchange": 0.291, "orbitals_of_the_edges_r2scan": {"valence": {"O 2p": 0.98, "Ga 4p": 0.008}, "conduction": {"O 2s": 0.313, "O 2p": 0.053, "Al 3s": 0.128, "Ga 4s": 0.496, "Ga 4p": 0.008}}, "gap_eV": {"r²SCAN": 3.805, "HSE06": 4.943, "dielectric-dependent hybrid": 6.103, "that hybrid with spin–orbit coupling": 6.104}, "structure_before_relaxing_A": {"symbols": ["O", "O", "O", "O", "O", "O", "O", "O", "O", "O", "O", "O", "Al", "Al", "Al", "Ga", "Ga", "Ga", "Ga", "Ga"], "cell": [[5.69, 0.0, 0.0], [-2.888699, 11.621361, 0.0], [0.0, 0.0, 3.007089]], "positions": [[0.149265, 1.917525, 0.0], [2.703725, 2.010496, 0.0], [0.029535, 5.764195, 0.0], [2.771766, 5.857166, 0.0], [0.097576, 9.610866, 0.0], [2.652036, 9.703837, 0.0], [4.216115, 0.046485, 1.503545], [1.541925, 3.800185, 1.503545], [4.096386, 3.893156, 1.503545], [-1.295085, 7.728205, 1.503545], [1.259375, 7.821176, 1.503545], [-1.414815, 11.574876, 1.503545], [2.921182, 3.951263, 0.0], [-0.119882, 7.670099, 0.0], [1.324468, 1.859418, 1.503545], [1.476833, 9.761944, 1.503545], [4.263567, 1.045923, 0.0], [-1.462266, 10.575439, 0.0], [-0.017917, 4.764758, 1.503545], [2.819217, 6.856603, 1.503545]]}, "structure_after_relaxing_A": {"symbols": ["O", "O", "O", "O", "O", "O", "O", "O", "O", "O", "O", "O", "Al", "Al", "Al", "Ga", "Ga", "Ga", "Ga", "Ga"], "cell": [[5.69, 0.0, 0.0], [-2.888699, 11.621361, 0.0], [0.0, 0.0, 2.988161]], "positions": [[0.201806, 1.948724, 0.0], [2.680876, 2.050737, 0.0], [0.009386, 5.801218, 0.0], [2.77587, 5.77902, 0.0], [0.078107, 9.563183, 0.0], [2.678513, 9.676139, 0.0], [4.224963, 0.052344, 1.49408], [1.559701, 3.784884, 1.49408], [4.052059, 3.875562, 1.49408], [-1.264488, 7.695537, 1.49408], [1.220147, 7.780746, 1.49408], [-1.416266, 11.664707, 1.49408], [2.896753, 3.947461, 0.0], [-0.120386, 7.645602, 0.0], [1.350328, 1.889858, 1.49408], [1.46871, 9.75757, 1.49408], [4.279477, 1.106868, 0.0], [-1.448671, 10.609102, 0.0], [-0.033928, 4.747657, 1.49408], [2.82005, 6.836696, 1.49408]]}}], "superlattice": {"thicknesses_A": {"β-Al₀.₇₅Ga₁.₂₅O₃": 10.5, "β-AlGaO₃": 10.4}, "atoms_held": [2, 5, 9, 12, 16, 19, 22, 25, 29, 32, 36, 39, 44, 47, 50, 53, 58, 61, 64, 67, 71, 74, 78, 81, 85, 88, 93, 96, 100, 103, 107, 110, 113, 116, 121, 124, 127, 130, 135, 138], "structure_before_relaxing_A": {"symbols": ["O", "O", "O", "O", "O", "O", "O", "O", "O", "O", "O", "O", "O", "O", "O", "O", "O", "O", "O", "O", "O", "O", "O", "O", "O", "O", "O", "O", "O", "O", "O", "O", "O", "O", "O", "O", "O", "O", "O", "O", "O", "O", "Al", "Al", "Al", "Al", "Al", "Al", "Al", "Al", "Al", "Al", "Ga", "Ga", "Ga", "Ga", "Ga", "Ga", "Ga", "Ga", "Ga", "Ga", "Ga", "Ga", "Ga", "Ga", "Ga", "Ga", "Ga", "Ga", "O", "O", "O", "O", "O", "O", "O", "O", "O", "O", "O", "O", "O", "O", "O", "O", "O", "O", "O", "O", "O", "O", "O", "O", "O", "O", "O", "O", "O", "O", "O", "O", "O", "O", "O", "O", "O", "O", "O", "O", "O", "O", "Al", "Al", "Al", "Al", "Al", "Al", "Al", "Al", "Al", "Al", "Al", "Al", "Al", "Al", "Ga", "Ga", "Ga", "Ga", "Ga", "Ga", "Ga", "Ga", "Ga", "Ga", "Ga", "Ga", "Ga", "Ga"], "cell": [[5.69, 0.0, 0.0], [-2.888699, 11.621361, 0.0], [0.0, 0.0, 20.812673]], "positions": [[0.201806, 1.948724, 0.0], [0.201806, 1.948724, 2.988161], [0.201806, 1.948724, 5.976322], [0.201806, 1.948724, 8.964483], [2.680876, 2.050737, 2.988161], [2.680876, 2.050737, 5.976322], [2.680876, 2.050737, 8.964483], [0.009386, 5.801218, 0.0], [0.009386, 5.801218, 2.988161], [0.009386, 5.801218, 5.976322], [0.009386, 5.801218, 8.964483], [2.77587, 5.77902, 2.988161], [2.77587, 5.77902, 5.976322], [2.77587, 5.77902, 8.964483], [0.078107, 9.563183, 0.0], [0.078107, 9.563183, 2.988161], [0.078107, 9.563183, 5.976322], [0.078107, 9.563183, 8.964483], [2.678513, 9.676139, 2.988161], [2.678513, 9.676139, 5.976322], [2.678513, 9.676139, 8.964483], [4.224963, 0.052344, 1.49408], [4.224963, 0.052344, 4.482241], [4.224963, 0.052344, 7.470402], [1.559701, 3.784884, 1.49408], [1.559701, 3.784884, 4.482241], [1.559701, 3.784884, 7.470402], [1.559701, 3.784884, 10.458563], [4.052059, 3.875562, 1.49408], [4.052059, 3.875562, 4.482241], [4.052059, 3.875562, 7.470402], [-1.264488, 7.695537, 1.49408], [-1.264488, 7.695537, 4.482241], [-1.264488, 7.695537, 7.470402], [-1.264488, 7.695537, 10.458563], [1.220147, 7.780746, 1.49408], [1.220147, 7.780746, 4.482241], [1.220147, 7.780746, 7.470402], [1.472433, 0.043346, 1.49408], [1.472433, 0.043346, 4.482241], [1.472433, 0.043346, 7.470402], [1.472433, 0.043346, 10.458563], [2.896753, 3.947461, 0.0], [2.896753, 3.947461, 2.988161], [2.896753, 3.947461, 5.976322], [2.896753, 3.947461, 8.964483], [-0.120386, 7.645602, 2.988161], [-0.120386, 7.645602, 5.976322], [-0.120386, 7.645602, 8.964483], [1.350328, 1.889858, 1.49408], [1.350328, 1.889858, 4.482241], [1.350328, 1.889858, 7.470402], [1.46871, 9.75757, 1.49408], [1.46871, 9.75757, 4.482241], [1.46871, 9.75757, 7.470402], [1.46871, 9.75757, 10.458563], [4.279477, 1.106868, 0.0], [4.279477, 1.106868, 2.988161], [4.279477, 1.106868, 5.976322], [4.279477, 1.106868, 8.964483], [-1.448671, 10.609102, 2.988161], [-1.448671, 10.609102, 5.976322], [-1.448671, 10.609102, 8.964483], [-0.033928, 4.747657, 1.49408], [-0.033928, 4.747657, 4.482241], [-0.033928, 4.747657, 7.470402], [2.82005, 6.836696, 1.49408], [2.82005, 6.836696, 4.482241], [2.82005, 6.836696, 7.470402], [2.82005, 6.836696, 10.458563], [0.187214, 1.922965, 11.937722], [0.187214, 1.922965, 14.896039], [0.187214, 1.922965, 17.854356], [2.686785, 2.033755, 11.937722], [2.686785, 2.033755, 14.896039], [2.686785, 2.033755, 17.854356], [2.686785, 2.033755, 0.0], [0.024201, 5.830264, 11.937722], [0.024201, 5.830264, 14.896039], [0.024201, 5.830264, 17.854356], [2.777099, 5.791097, 11.937722], [2.777099, 5.791097, 14.896039], [2.777099, 5.791097, 17.854356], [2.777099, 5.791097, 0.0], [0.114515, 9.587606, 11.937722], [0.114515, 9.587606, 14.896039], [0.114515, 9.587606, 17.854356], [2.614087, 9.698396, 11.937722], [2.614087, 9.698396, 14.896039], [2.614087, 9.698396, 17.854356], [2.614087, 9.698396, 0.0], [1.33275, 11.601778, 10.458563], [1.33275, 11.601778, 13.41688], [1.33275, 11.601778, 16.375197], [1.33275, 11.601778, 19.333514], [1.558865, 3.776925, 13.41688], [1.558865, 3.776925, 16.375197], [1.558865, 3.776925, 19.333514], [4.058436, 3.887715, 10.458563], [4.058436, 3.887715, 13.41688], [4.058436, 3.887715, 16.375197], [4.058436, 3.887715, 19.333514], [-1.257136, 7.733646, 13.41688], [-1.257136, 7.733646, 16.375197], [-1.257136, 7.733646, 19.333514], [1.242436, 7.844436, 10.458563], [1.242436, 7.844436, 13.41688], [1.242436, 7.844436, 16.375197], [1.242436, 7.844436, 19.333514], [1.468551, 0.019584, 13.41688], [1.468551, 0.019584, 16.375197], [1.468551, 0.019584, 19.333514], [2.898901, 3.944881, 11.937722], [2.898901, 3.944881, 14.896039], [2.898901, 3.944881, 17.854356], [-0.097601, 7.67648, 11.937722], [-0.097601, 7.67648, 14.896039], [-0.097601, 7.67648, 17.854356], [-0.097601, 7.67648, 0.0], [1.346749, 1.8658, 10.458563], [1.346749, 1.8658, 13.41688], [1.346749, 1.8658, 16.375197], [1.346749, 1.8658, 19.333514], [1.454552, 9.755562, 13.41688], [1.454552, 9.755562, 16.375197], [1.454552, 9.755562, 19.333514], [4.27202, 1.055076, 11.937722], [4.27202, 1.055076, 14.896039], [4.27202, 1.055076, 17.854356], [-1.47072, 10.566286, 11.937722], [-1.47072, 10.566286, 14.896039], [-1.47072, 10.566286, 17.854356], [-1.47072, 10.566286, 0.0], [-0.02637, 4.755605, 10.458563], [-0.02637, 4.755605, 13.41688], [-0.02637, 4.755605, 16.375197], [-0.02637, 4.755605, 19.333514], [2.827671, 6.865757, 13.41688], [2.827671, 6.865757, 16.375197], [2.827671, 6.865757, 19.333514]]}, "structure_after_relaxing_A": {"symbols": ["O", "O", "O", "O", "O", "O", "O", "O", "O", "O", "O", "O", "O", "O", "O", "O", "O", "O", "O", "O", "O", "O", "O", "O", "O", "O", "O", "O", "O", "O", "O", "O", "O", "O", "O", "O", "O", "O", "O", "O", "O", "O", "Al", "Al", "Al", "Al", "Al", "Al", "Al", "Al", "Al", "Al", "Ga", "Ga", "Ga", "Ga", "Ga", "Ga", "Ga", "Ga", "Ga", "Ga", "Ga", "Ga", "Ga", "Ga", "Ga", "Ga", "Ga", "Ga", "O", "O", "O", "O", "O", "O", "O", "O", "O", "O", "O", "O", "O", "O", "O", "O", "O", "O", "O", "O", "O", "O", "O", "O", "O", "O", "O", "O", "O", "O", "O", "O", "O", "O", "O", "O", "O", "O", "O", "O", "O", "O", "Al", "Al", "Al", "Al", "Al", "Al", "Al", "Al", "Al", "Al", "Al", "Al", "Al", "Al", "Ga", "Ga", "Ga", "Ga", "Ga", "Ga", "Ga", "Ga", "Ga", "Ga", "Ga", "Ga", "Ga", "Ga"], "cell": [[5.69, 0.0, 0.0], [-2.888699, 11.621361, 0.0], [0.0, 0.0, 20.812673]], "positions": [[0.194999, 1.933857, 0.007785], [0.203324, 1.944223, 2.989144], [0.201806, 1.948724, 5.976322], [0.203309, 1.94601, 8.958301], [2.680549, 2.048082, 2.988681], [2.680876, 2.050737, 5.976322], [2.680769, 2.04855, 8.958578], [0.017093, 5.815591, 0.010565], [0.009289, 5.806438, 2.990191], [0.009386, 5.801218, 5.976322], [0.008645, 5.808272, 8.958379], [2.776063, 5.780504, 2.988747], [2.77587, 5.77902, 5.976322], [2.777379, 5.782129, 8.957217], [0.096661, 9.57519, -0.038771], [0.0817, 9.563844, 2.987648], [0.078107, 9.563183, 5.976322], [0.083653, 9.564455, 8.959275], [2.679101, 9.672757, 2.983011], [2.678513, 9.676139, 5.976322], [2.6819, 9.668813, 8.965347], [4.222007, 0.045856, 1.502364], [4.224963, 0.052344, 4.482241], [4.227203, 0.051072, 7.466719], [1.559008, 3.781219, 1.495667], [1.559701, 3.784884, 4.482241], [1.559979, 3.785953, 7.46894], [1.559304, 3.782477, 10.449743], [4.053586, 3.880574, 1.501019], [4.052059, 3.875562, 4.482241], [4.053033, 3.875038, 7.467145], [-1.263341, 7.714149, 1.493954], [-1.264488, 7.695537, 4.482241], [-1.265163, 7.699878, 7.466322], [-1.26461, 7.718985, 10.450721], [1.223885, 7.789006, 1.493622], [1.220147, 7.780746, 4.482241], [1.220045, 7.781149, 7.465838], [1.467861, 0.027792, 1.491115], [1.472433, 0.043346, 4.482241], [1.473051, 0.042445, 7.468407], [1.469217, 0.028724, 10.454224], [2.897609, 3.946473, 0.010499], [2.89628, 3.946516, 2.989269], [2.896753, 3.947461, 5.976322], [2.895979, 3.948008, 8.958026], [-0.118672, 7.651885, 2.990273], [-0.120386, 7.645602, 5.976322], [-0.118298, 7.652726, 8.956423], [1.349165, 1.878876, 1.494945], [1.350328, 1.889858, 4.482241], [1.351199, 1.888377, 7.467372], [1.477359, 9.760255, 1.478736], [1.46871, 9.75757, 4.482241], [1.469957, 9.758432, 7.472337], [1.477429, 9.759312, 10.467174], [4.27547, 1.080445, -0.0032], [4.279441, 1.106261, 2.989202], [4.279477, 1.106868, 5.976322], [4.279869, 1.107814, 8.957918], [-1.446836, 10.6049, 2.99083], [-1.448671, 10.609102, 5.976322], [-1.44601, 10.602412, 8.957771], [-0.03102, 4.750716, 1.498021], [-0.033928, 4.747657, 4.482241], [-0.033779, 4.748378, 7.46865], [2.825805, 6.843225, 1.500174], [2.82005, 6.836696, 4.482241], [2.820634, 6.841079, 7.465434], [2.825967, 6.845353, 10.444457], [0.194832, 1.934793, 11.935347], [0.187214, 1.922965, 14.896039], [0.186749, 1.924519, 17.855632], [2.684678, 2.042942, 11.934628], [2.686785, 2.033755, 14.896039], [2.687141, 2.036666, 17.854512], [2.684113, 2.041845, 0.007945], [0.015557, 5.817063, 11.933286], [0.024201, 5.830264, 14.896039], [0.024287, 5.824398, 17.856662], [2.777817, 5.786006, 11.934231], [2.777099, 5.791097, 14.896039], [2.777431, 5.790279, 17.855275], [2.776167, 5.785468, 0.008581], [0.099056, 9.576635, 11.981851], [0.114515, 9.587606, 14.896039], [0.111755, 9.586944, 17.852874], [2.647735, 9.687667, 11.998383], [2.614087, 9.698396, 14.896039], [2.612163, 9.703819, 17.847684], [2.644925, 9.688313, -0.057065], [1.334943, 11.665874, 10.441625], [1.332971, 11.60755, 13.411399], [1.33275, 11.601778, 16.375197], [1.33133, 11.608465, 19.341063], [1.558946, 3.77968, 13.418836], [1.558865, 3.776925, 16.375197], [1.558404, 3.779033, 19.335473], [4.054038, 3.881182, 10.444271], [4.057379, 3.882645, 13.41416], [4.058436, 3.887715, 16.375197], [4.055665, 3.883343, 19.340418], [-1.256432, 7.718808, 13.419483], [-1.257136, 7.733646, 16.375197], [-1.255857, 7.71419, 19.333983], [1.222824, 7.788552, 10.451631], [1.240625, 7.836997, 13.419965], [1.242436, 7.844436, 16.375197], [1.240548, 7.836597, 19.331656], [1.474936, 0.032029, 13.423746], [1.468551, 0.019584, 16.375197], [1.474287, 0.032574, 19.331412], [2.897508, 3.947415, 11.932659], [2.898901, 3.944881, 14.896039], [2.898549, 3.946656, 17.855854], [-0.107433, 7.661767, 11.936863], [-0.097601, 7.67648, 14.896039], [-0.098645, 7.669145, 17.855828], [-0.107331, 7.660393, 0.006857], [1.349656, 1.879419, 10.451312], [1.349272, 1.873621, 13.419481], [1.346749, 1.8658, 16.375197], [1.348621, 1.874914, 19.334443], [1.448733, 9.753405, 13.433512], [1.454552, 9.755562, 16.375197], [1.446811, 9.75383, 19.315721], [4.275729, 1.08061, 11.94543], [4.27202, 1.055076, 14.896039], [4.271246, 1.056604, 17.855147], [-1.457946, 10.585196, 11.944116], [-1.47072, 10.566286, 14.896039], [-1.471966, 10.570465, 17.857033], [-1.459281, 10.585813, -0.00032], [-0.030993, 4.750166, 10.448339], [-0.029031, 4.753448, 13.418261], [-0.02637, 4.755605, 16.375197], [-0.029726, 4.751624, 19.337786], [2.824853, 6.862499, 13.414083], [2.827671, 6.865757, 16.375197], [2.824114, 6.859878, 19.339448]]}}, "run_times": ["r²SCAN relaxation of a strained layer in the DFT code, 2 runs (20 atoms): 16 to 37 s each on 16 vCPUs (AMD EPYC).", "r²SCAN bands and permittivity of a strained layer in the DFT code, 2 runs (20 atoms): 49 to 121 s each on 16 vCPUs (AMD EPYC, Intel Xeon).", "r²SCAN, HSE06, dielectric-dependent hybrid and spin–orbit levels of a strained layer in the DFT code, 2 runs (20 atoms): 78 to 119 s each on 16 vCPUs (AMD EPYC, Intel Xeon).", "r²SCAN relaxation of the superlattice (140 atoms): 146 s on 16 vCPUs (AMD EPYC)."]}